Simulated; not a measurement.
{"material": "amorphous Fe₆₂B₂₆Nb₁₂", "nominal_atomic_percent": {"B": 26.0, "Fe": 62.0, "Nb": 12.0}, "how_its_cells_were_made": "The learned potential PET-OMat-S 1.0 cooled 4 melts of about 100 atoms (starting temperature 2700 to 3200 K) at 75 to 89 K/ps, with its pressure corrected to DFT's, to 45% of their starting temperature, and then to 300 K in a few ps. VASP, in r²SCAN at one k-point, with collinear spin from a ferromagnetic start, then relaxed each glass's atoms and volume at 0 K. So fast a quench leaves more disorder than a real glass has, and the composition may really crystallise or unmix.", "cell": "Number 2 of 4. One cell's values scatter about the glass's.", "atoms_in_the_cell": {"B": 26, "Fe": 62, "Nb": 12}, "structure": {"method": "A learned potential's quench, relaxed in r²SCAN by VASP.", "cubic_cell_side_angstrom": 10.27, "positions_angstrom": {"B": [[5.29, 6.99, 4.8], [2.13, 7.52, 6.09], [6.04, 9.96, 5.39], [3.93, 8.06, 8.71], [3.84, 4.06, 7.51], [6.59, 1.9, 6.38], [7.09, 4.63, 2.97], [0.43, 3.66, 0.01], [5.57, 0.1, 2.49], [5.46, 4.36, 7.98], [10.21, 8.42, 7.8], [5.45, 2.89, 0.52], [7.03, 1.04, 2.44], [0.87, 4.22, 5.14], [4.28, 3.85, 1.59], [0.72, 2.35, 7.62], [7.16, 6.99, 0.28], [7.29, 6.09, 6.96], [4.65, 5.24, 4.74], [0.16, 7.21, 10.25], [6.62, 7.5, 3.69], [9.05, 2.75, 10.2], [8.6, 5.47, 8.06], [8.75, 8.97, 5.21], [0.79, 4.03, 6.89], [0.71, 4.51, 1.63]], "Fe": [[2.09, 3.68, 8.63], [1.43, 5.45, 10.15], [2.65, 1.1, 8.01], [7.46, 2.97, 1.77], [5.26, 5.89, 6.62], [7.25, 9.23, 9.71], [8.86, 8.11, 1.15], [7.39, 9.5, 3.57], [0.55, 0.65, 4.77], [9.68, 3.75, 8.41], [6.24, 8.49, 1.66], [9.79, 9.34, 3.24], [3.55, 1.72, 10.26], [3.46, 7.65, 2.12], [6.13, 0.91, 0.43], [5.08, 3.46, 5.86], [2.24, 3.28, 1.07], [3.61, 6.11, 8.42], [6.85, 8.12, 5.72], [8.63, 7.38, 8.96], [8.45, 9.29, 7.41], [2.63, 5.24, 6.25], [2.38, 7.62, 10.11], [6.29, 10.18, 7.47], [10.04, 9.41, 9.52], [7.3, 3.88, 7.13], [7.0, 5.62, 4.82], [4.97, 7.19, 0.06], [8.91, 7.17, 6.54], [1.06, 8.86, 1.36], [5.36, 3.73, 3.47], [2.07, 8.65, 7.88], [0.37, 8.65, 5.84], [0.81, 6.33, 4.98], [8.9, 1.55, 3.48], [3.31, 1.0, 3.96], [2.11, 10.03, 9.84], [5.21, 6.11, 2.87], [8.91, 7.24, 4.13], [9.22, 4.92, 6.06], [0.35, 0.31, 7.35], [3.84, 9.84, 1.47], [9.72, 2.56, 5.87], [6.13, 7.77, 8.15], [3.3, 6.78, 4.54], [6.12, 5.01, 1.02], [6.65, 5.68, 8.94], [2.45, 10.1, 5.97], [8.08, 0.58, 5.59], [7.71, 6.43, 2.33], [4.53, 0.98, 6.05], [4.57, 1.9, 2.16], [4.69, 9.79, 9.35], [7.5, 3.19, 4.75], [3.36, 5.62, 1.1], [5.97, 1.41, 4.19], [0.65, 1.69, 9.66], [7.09, 3.41, 9.61], [10.01, 2.72, 1.7], [4.29, 4.27, 9.73], [4.94, 8.88, 3.86], [1.04, 2.64, 3.69]], "Nb": [[2.13, 8.85, 3.88], [8.79, 0.52, 0.99], [0.71, 6.26, 7.91], [2.68, 4.51, 3.45], [9.45, 4.51, 3.45], [2.42, 2.6, 5.97], [4.27, 8.53, 6.44], [0.65, 6.67, 2.28], [8.97, 5.27, 0.3], [8.32, 1.51, 8.26], [5.23, 2.13, 8.3], [1.58, 0.93, 1.93]]}}, "density": {"method": "The volume that VASP's r²SCAN gave after the learned potential's quench.", "known_error": "Against 31 measured amorphous metals it was 3% high on average, and its root-mean-square error in a change was 9%.", "g_per_cm3": 7.45}}